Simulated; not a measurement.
{"formula": "Ti4O5", "space_group": "I4/m", "property": "magnetic ground state among collinear orders", "method": {"name": "r²SCAN", "program": "dft", "known_error": "On oxides and halides that come out as metals without a U in our tests, it told rightly whether a magnet has a net moment or is an antiferromagnet in 25 of 44, and gave moments to 32 of 38 that have no magnetic order."}, "caution": "Some of these results are doubtful; see the notes after them.", "values": {"magnetic_order": "none", "kind_of_order_is_decided_in_this_method": true, "net_moment_μB_per_formula_unit": 0.0}, "structure": {"cell": {"a": 6.597, "c": 4.142}, "sites": [["Ti", "8h", 0.1083, 0.2835, 0], ["O", "2a", 0, 0, 0], ["O", "8h", 0.1898, 0.5917, 0]], "relaxed_in": "r²SCAN", "starting_structure": "a calculated one from the Materials Project"}, "ground_state": {"method": "r²SCAN", "program": "dft", "energy_above_hull_meV_per_atom": 56}, "notes_on_the_results": {"notes": ["In r²SCAN+U the crystal comes out antiferromagnetic instead.", "No lower state came from starting with parallel or opposed spins."]}}